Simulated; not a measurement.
{"property": "hyperfine couplings of a paramagnetic defect, as ESR and ENDOR would see them", "host": "α-Al₂O₃", "formula": "Al2O3", "defect": "Ca on a site of Al next to F on a site of O", "symbol": "Ca_Al–F_O", "charge": -1, "spin_S": "1/2", "method": "Every coupling is calculated by DFT, and not measured, in the plane-wave PAW program VASP 6.6.1 (a patched build), with the tensors as in Szász, Hornos, Marsman and Gali (Phys. Rev. B 88, 075202). Each is under its method's name: the screened hybrid HSE06; DD-PBE0, an unscreened hybrid with a share of 1/ε∞ = 0.322 of exact exchange (with ε∞ from r²SCAN in our DFT code); the meta-GGA r²SCAN; or the GGA PBEsol. With less exact exchange a trapped carrier tends to spread further. The cell has 190 sites, on r²SCAN's lattice from our DFT code, with the Γ point alone, a cutoff of 400 eV and the PAW files Al_GW, Ca_sv_GW, F and O. The starting structure and the spin came from an earlier search over sites, shapes and spins, in r²SCAN and HSE06 in our DFT code. HSE06 relaxed it at that spin, aiming at forces under 0.05 eV/Å. Each method was then made self-consistent at that one structure and spin, from HSE06's orbitals. The contact term includes VASP's perturbative term for the core's polarisation at F and O, which VASP finds with a GGA's potential in every method. It leaves out the frozen core's polarisation at Al and Ca. The calculation is scalar-relativistic, with no spin–orbit coupling, and so has no g shift and no orbital term. It has no vibrations either. Nuclear spins, moments and abundances are from EasySpin's table, after Stone (IAEA INDC(NDS)-0658 and 0650).", "lab_check": "For nuclei other than transition-metal guests' own, the method passed its check against 73 measured couplings of 45 centres: HSE06's median error in a coupling's size was 7%, with 65 within 30%. DD-PBE0's was 7%, r²SCAN's 10% and PBEsol's 19%. HSE06's median error in 16 measured quadrupole couplings' sizes was 8%, and 58 of 71 centres had the point group of their source's model. Signs weren't checked, and many of the measured values were read from abstracts or from others' tables. Another 8 measured centres have no finished calculation.", "known_error": "In tests in HSE06 on a few centres, the largest coupling of the atom with the most spin changed by up to 7% in a cell twice as large (5 centres, in SiC, AlN, Si₃N₄ and HfO₂), by up to 3% with a higher cutoff and finer grids (9 centres), and by under 1% when relaxed further (10). In the first two of those tests, weaker couplings changed by up to 11% and 6%. All of those were at the Γ point. For five more centres in smaller cells of InGaZnO₄, In₂O₃ and ZnO, three of them at a mean-value point, the higher cutoff and finer grids changed none by over 4%. In narrower gaps the spin reaches further, and the errors are larger: for Se⁺ in Si, in PBEsol, 512 sites on a mesh changed the nearest Si's coupling by about 20%, and a weaker one by over a factor of two. Each PAW file was tested on a few small radicals or free ions, against all-electron X2C in PySCF in the same functional, with the coupling's operator by our own code. Each isotope below has VASP's error in a for the worst test with s-like spin, and for the worst with pure p or d spin, whose a comes from polarisation alone, where there was such a test. Those errors are percentages of the all-electron HSE06 value, and a positive one lies on the side away from zero. With p or d spin, much of r²SCAN's and PBEsol's difference from HSE06 in a is this error in the core's treatment, so b and the atoms' spins compare the functionals more fairly. The field gradients weren't tested in that way. Quadrupole couplings of B, Zn, Ga, Ge and In may be somewhat off. Searching 61 defects again, with three times the random moves, found a lower state at 7 of their 183 stable charges (4%).", "definitions": "Couplings are for H = S·A·I, with the state's whole spin S, and include the sign of the isotope's magnetic moment. The isotropic part a is the contact term. The axial part b is half of the dipolar principal value of largest size, so an axial tensor has a + 2b along its axis and a − b across it. At g = 2, 28.0 MHz splits a line by 1 mT. Vzz is the electric field gradient's principal value of largest size, and η is |Vxx − Vyy|/|Vzz|. In the methods other than HSE06, b and Vzz are from the principal values whose axes lie nearest to HSE06's. An atom's spin is the net spin, in electrons, of all the space that is nearer to it than to any other atom, so a vacancy's is shared among its neighbours. The parts by angular momentum are those within its PAW sphere, which misses much of a diffuse orbital and can take in some of a neighbour's. Places are in Å from the defect's middle. They and the axes are in the Cartesian frame of the primitive cell below. A small v is a vacancy.", "notes": ["In the search this charge was never the lowest, at any Fermi level in the gap, so it would be seen only out of equilibrium, as after light or irradiation.", "The quadrupole coupling of Al may be somewhat too small, through its PAW file."], "structure_in_HSE06": {"in_words": "One F lies 0.91 Å from a 4-fold site of O, with 2 Al at 1.72 to 2.23 Å and 1 Ca at 2.09 Å. One Ca lies 0.35 Å from a 6-fold site of Al, with 5 O at 2.08 to 2.36 Å and 1 F at 2.09 Å. Those two atoms are 2.09 Å apart.", "atoms_as_element_x_y_z_spin": ["F -0.25 1.01 -0.04 0.13", "Ca 0.25 -1.01 0.04 0.12", "Al 0.43 1.84 -1.38 0.01", "O -0.55 -2.84 -0.53 0.00", "O 2.27 -0.93 -0.52 0.00", "Al -2.15 0.31 0.90 0.08", "O -1.39 1.81 1.76 0.00", "O -1.23 -1.01 1.77 0.01", "O -0.40 3.29 -0.52 0.00", "O 1.17 0.22 1.82 0.00", "O 1.05 -2.41 1.76 0.00", "O 2.07 1.61 -0.52 0.00", "Al -2.07 0.26 -1.82 0.32"]}, "spin_on_all_atoms_by_element": {"HSE06": {"Al": 0.45, "Ca": 0.12, "F": 0.13, "O": 0.3}, "DD-PBE0": {"Al": 0.45, "Ca": 0.12, "F": 0.14, "O": 0.3}, "r²SCAN": {"Al": 0.45, "Ca": 0.12, "F": 0.13, "O": 0.3}, "PBEsol": {"Al": 0.43, "Ca": 0.11, "F": 0.12, "O": 0.33}}, "isotopes": {"¹⁹F": {"I": "1/2", "γ/2π_MHz/T": 40.078, "natural_abundance_percent": 100.0, "tests_on_radicals": {"with s-like spin": {"all_electron_a_in_HSE06_MHz": 999, "VASP's_error_percent": {"HSE06": -1, "r²SCAN": 7, "PBEsol": 0}}, "with pure p spin": {"all_electron_a_in_HSE06_MHz": 153, "VASP's_error_percent": {"HSE06": 32, "r²SCAN": 205, "PBEsol": 59}}, "VASP's_error_in_b_in_HSE06_percent": 1}}, "⁴³Ca": {"I": "7/2", "γ/2π_MHz/T": -2.869, "Q_barn": -0.0408, "natural_abundance_percent": 0.135, "tests_on_radicals": {"with s-like spin": {"all_electron_a_in_HSE06_MHz": -299, "VASP's_error_percent": {"HSE06": 2, "r²SCAN": 3, "PBEsol": 3}}, "VASP's_error_in_b_in_HSE06_percent": -3}}, "²⁷Al": {"I": "5/2", "γ/2π_MHz/T": 11.103, "Q_barn": 0.1466, "natural_abundance_percent": 100.0, "tests_on_radicals": {"with s-like spin": {"all_electron_a_in_HSE06_MHz": 640, "VASP's_error_percent": {"HSE06": -1, "r²SCAN": -5, "PBEsol": 0}}, "with pure p spin": {"all_electron_a_in_HSE06_MHz": -118, "VASP's_error_percent": {"HSE06": 4, "r²SCAN": 11, "PBEsol": -4}}, "VASP's_error_in_b_in_HSE06_percent": 0}}, "¹⁷O": {"I": "5/2", "γ/2π_MHz/T": -5.774, "Q_barn": -0.0256, "natural_abundance_percent": 0.038, "tests_on_radicals": {"with s-like spin": {"all_electron_a_in_HSE06_MHz": -275, "VASP's_error_percent": {"HSE06": 3, "r²SCAN": 15, "PBEsol": 6}}, "with pure p spin": {"all_electron_a_in_HSE06_MHz": -58.8, "VASP's_error_percent": {"HSE06": 5, "r²SCAN": 69, "PBEsol": 19}}, "VASP's_error_in_b_in_HSE06_percent": 2}}}, "about_the_shells": "No symmetry was imposed on the runs. The approximate point group has those of the crystal's operations that keep the nearby atoms within 0.07 Å (0.2 Å in a flexible network, if its bonds match), and the main spins and their couplings within 15%, in HSE06 or on a mesh if one was run. Spins and tensors are averaged over it, since the supercell and its k-point often have less symmetry than the defect. Where they split like nuclei by more than that, the group found is too low. A shell is the nuclei of one element that lie about as far from the defect's middle and whose principal values match within about 5% of the largest, by symmetry or by chance. Its values are their mean, and its place, neighbours and axis are those of one of them. Only the defect's own atoms, those with the most spin and the most strongly coupled are given, and none that lies nearly as close to the defect's image in the next cell. The values are for one frozen structure, whose spin can be gathered on fewer atoms than ESR finds. A real centre that hops or tunnels between like distortions shows their average, and one on another of the host's sites may differ.", "approximate_point_group": "C1", "shells": [{"nucleus": "¹⁹F", "count": 1, "role": "the defect's own", "place_Å": "-0.25 1.01 -0.04", "from_the_nearest_atom_with_the_most_spin_Å": 2.66, "neighbours": "1 Al at 1.72 Å and 1 Ca at 2.09 Å", "spin_on_each_atom": {"HSE06": 0.134, "DD-PBE0": 0.136, "r²SCAN": 0.134, "PBEsol": 0.125}, "spin_in_its_sphere_in_HSE06": {"s": 0.009, "p": 0.046}, "isotropic_a_MHz": {"HSE06": 963, "DD-PBE0": 984, "r²SCAN": 967, "PBEsol": 888}, "core's_part_of_a_in_HSE06_MHz": -64.4, "axial_b_MHz": {"HSE06": 122, "DD-PBE0": 124, "r²SCAN": 124, "PBEsol": 112}, "principal_values_in_HSE06_MHz": [1207, 849, 834], "axis_of_b_in_HSE06": "0.68 0.50 0.54"}, {"nucleus": "⁴³Ca", "count": 1, "role": "the defect's own", "place_Å": "0.25 -1.01 0.04", "from_the_nearest_atom_with_the_most_spin_Å": 3.23, "neighbours": "5 O at 2.08 to 2.36 Å and 1 F at 2.09 Å", "spin_on_each_atom": {"HSE06": 0.117, "DD-PBE0": 0.117, "r²SCAN": 0.119, "PBEsol": 0.113}, "spin_in_its_sphere_in_HSE06": {"s": 0.024, "p": 0.006, "d": 0.046}, "isotropic_a_MHz": {"HSE06": -45.7, "DD-PBE0": -46.3, "r²SCAN": -44.5, "PBEsol": -44.6}, "axial_b_MHz": {"HSE06": -3.78, "DD-PBE0": -3.86, "r²SCAN": -3.82, "PBEsol": -3.53}, "principal_values_in_HSE06_MHz": [-53.3, -42.3, -41.6], "axis_of_b_in_HSE06": "0.77 -0.32 0.55", "quadrupole_coupling_eQVzz/h_MHz": {"HSE06": -5.54, "DD-PBE0": -5.55, "r²SCAN": -5.62, "PBEsol": -5.53}, "η_in_HSE06": 0.67}, {"nucleus": "²⁷Al", "count": 1, "role": "the one with the most spin in HSE06", "place_Å": "-2.07 0.26 -1.82", "neighbours": "5 O at 1.83 to 2.03 Å", "spin_on_each_atom": {"HSE06": 0.322, "DD-PBE0": 0.327, "r²SCAN": 0.321, "PBEsol": 0.285}, "spin_in_its_sphere_in_HSE06": {"s": 0.08, "p": 0.068, "d": 0.018}, "isotropic_a_MHz": {"HSE06": 763, "DD-PBE0": 768, "r²SCAN": 747, "PBEsol": 718}, "axial_b_MHz": {"HSE06": 29.7, "DD-PBE0": 30.5, "r²SCAN": 29.8, "PBEsol": 25.1}, "principal_values_in_HSE06_MHz": [823, 734, 733], "axis_of_b_in_HSE06": "0.73 -0.11 0.67", "quadrupole_coupling_eQVzz/h_MHz": {"HSE06": -8.86, "DD-PBE0": -9.27, "r²SCAN": -9.04, "PBEsol": -6.79}, "η_in_HSE06": 0.24}, {"nucleus": "¹⁷O", "count": 1, "place_Å": "-2.87 -1.03 -0.47", "from_the_nearest_atom_with_the_most_spin_Å": 2.03, "neighbours": "4 Al at 1.82 to 2.04 Å", "spin_on_each_atom": {"HSE06": 0.099, "DD-PBE0": 0.1, "r²SCAN": 0.099, "PBEsol": 0.093}, "spin_in_its_sphere_in_HSE06": {"s": 0.016, "p": 0.047}, "isotropic_a_MHz": {"HSE06": -151, "DD-PBE0": -151, "r²SCAN": -155, "PBEsol": -149}, "core's_part_of_a_in_HSE06_MHz": 5.78, "axial_b_MHz": {"HSE06": -10.4, "DD-PBE0": -10.6, "r²SCAN": -10.6, "PBEsol": -9.27}, "principal_values_in_HSE06_MHz": [-172, -141, -141], "axis_of_b_in_HSE06": "0.84 0.53 -0.07", "quadrupole_coupling_eQVzz/h_MHz": {"HSE06": 2.41, "DD-PBE0": 2.39, "r²SCAN": 2.34, "PBEsol": 2.36}, "η_in_HSE06": 0.63}, {"nucleus": "²⁷Al", "count": 1, "place_Å": "-2.15 0.31 0.90", "from_the_nearest_atom_with_the_most_spin_Å": 2.72, "neighbours": "5 O at 1.81 to 2.04 Å", "spin_on_each_atom": {"HSE06": 0.08, "DD-PBE0": 0.08, "r²SCAN": 0.078, "PBEsol": 0.077}, "spin_in_its_sphere_in_HSE06": {"s": 0.014, "p": 0.016, "d": 0.007}, "isotropic_a_MHz": {"HSE06": 135, "DD-PBE0": 131, "r²SCAN": 134, "PBEsol": 154}, "axial_b_MHz": {"HSE06": 8.45, "DD-PBE0": 8.49, "r²SCAN": 8.29, "PBEsol": 7.82}, "principal_values_in_HSE06_MHz": [152, 127, 127], "axis_of_b_in_HSE06": "-0.61 0.14 0.78", "quadrupole_coupling_eQVzz/h_MHz": {"HSE06": -5.06, "DD-PBE0": -5.11, "r²SCAN": -4.81, "PBEsol": -4.93}, "η_in_HSE06": 0.25}, {"nucleus": "¹⁷O", "count": 1, "place_Å": "-1.34 -1.25 -2.67", "from_the_nearest_atom_with_the_most_spin_Å": 1.88, "neighbours": "4 Al at 1.86 to 1.99 Å", "spin_on_each_atom": {"HSE06": 0.067, "DD-PBE0": 0.067, "r²SCAN": 0.066, "PBEsol": 0.064}, "spin_in_its_sphere_in_HSE06": {"s": 0.01, "p": 0.026}, "isotropic_a_MHz": {"HSE06": -99.7, "DD-PBE0": -99.0, "r²SCAN": -101, "PBEsol": -103}, "core's_part_of_a_in_HSE06_MHz": 2.99, "axial_b_MHz": {"HSE06": -6.06, "DD-PBE0": -6.22, "r²SCAN": -6.18, "PBEsol": -5.44}, "principal_values_in_HSE06_MHz": [-112, -93.8, -93.6], "axis_of_b_in_HSE06": "0.16 0.59 0.79", "quadrupole_coupling_eQVzz/h_MHz": {"HSE06": 2.08, "DD-PBE0": 2.07, "r²SCAN": 1.98, "PBEsol": 1.98}, "η_in_HSE06": 0.42}, {"nucleus": "¹⁷O", "count": 1, "place_Å": "-2.79 1.56 -0.44", "from_the_nearest_atom_with_the_most_spin_Å": 2.02, "neighbours": "4 Al at 1.86 to 2.02 Å", "spin_on_each_atom": {"HSE06": 0.037, "DD-PBE0": 0.037, "r²SCAN": 0.036, "PBEsol": 0.036}, "spin_in_its_sphere_in_HSE06": {"s": 0.006, "p": 0.02}, "isotropic_a_MHz": {"HSE06": -61.1, "DD-PBE0": -60.3, "r²SCAN": -62.0, "PBEsol": -64.3}, "core's_part_of_a_in_HSE06_MHz": 2.61, "axial_b_MHz": {"HSE06": -4.84, "DD-PBE0": -4.93, "r²SCAN": -4.81, "PBEsol": -4.27}, "principal_values_in_HSE06_MHz": [-70.7, -56.3, -56.1], "axis_of_b_in_HSE06": "-0.68 0.71 0.21", "quadrupole_coupling_eQVzz/h_MHz": {"HSE06": 2.37, "DD-PBE0": 2.37, "r²SCAN": 2.27, "PBEsol": 2.24}, "η_in_HSE06": 0.45}, {"nucleus": "¹⁷O", "count": 1, "place_Å": "-1.11 1.69 -2.63", "from_the_nearest_atom_with_the_most_spin_Å": 1.91, "neighbours": "4 Al at 1.86 to 1.98 Å", "spin_on_each_atom": {"HSE06": 0.029, "DD-PBE0": 0.029, "r²SCAN": 0.029, "PBEsol": 0.029}, "spin_in_its_sphere_in_HSE06": {"s": 0.006, "p": 0.014}, "isotropic_a_MHz": {"HSE06": -56.0, "DD-PBE0": -54.8, "r²SCAN": -56.1, "PBEsol": -61.7}, "core's_part_of_a_in_HSE06_MHz": 1.52, "axial_b_MHz": {"HSE06": -3.37, "DD-PBE0": -3.45, "r²SCAN": -3.38, "PBEsol": -3.0}, "principal_values_in_HSE06_MHz": [-62.8, -52.7, -52.6], "axis_of_b_in_HSE06": "0.07 0.74 -0.66", "quadrupole_coupling_eQVzz/h_MHz": {"HSE06": 2.33, "DD-PBE0": 2.33, "r²SCAN": 2.25, "PBEsol": 2.23}, "η_in_HSE06": 0.41}], "agreement_between_methods": {"about": "Each is against HSE06. The overlap is 1 − Σ|s − s′|/Σ(|s| + |s′|) over all atoms, and is 1 where their spins are the same. The counts and the mean are over the shells above that have a principal value of 5 MHz or more in HSE06, and the mean is of the changes' sizes, in the principal value whose axis lies nearest to that of HSE06's largest.", "DD-PBE0": {"overlap_of_the_atoms'_spins": 0.99, "shells_with_the_same_sign_of_a": "8 of 8", "same_strongest_shell": true, "mean_change_in_the_largest_principal_value_percent": 1}, "r²SCAN": {"overlap_of_the_atoms'_spins": 0.99, "shells_with_the_same_sign_of_a": "8 of 8", "same_strongest_shell": true, "mean_change_in_the_largest_principal_value_percent": 1}, "PBEsol": {"overlap_of_the_atoms'_spins": 0.94, "shells_with_the_same_sign_of_a": "8 of 8", "same_strongest_shell": true, "mean_change_in_the_largest_principal_value_percent": 6}}, "host_crystal": {"space_group": "R-3c", "primitive_cell_Å": ["-4.7596 0.0000 0.0000", "2.3798 -4.1219 0.0000", "-2.3798 1.3740 4.3321"], "supercell_matrix": [[-2, -3, -1], [0, 2, -1], [3, 0, -1]], "nearest_image_Å": 12.7}, "run_times": ["a rough start in PBEsol or PBEsol+U, an HSE06 relaxation, and the couplings in HSE06 and then in the three other methods, in VASP (190 atoms): 3,168 s on 16 vCPUs (Intel Xeon)."]}